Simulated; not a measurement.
{"formula": "Hf3TiO8", "space_group": "P-1", "property": "point defect", "of": {"defect": "interstitial H"}, "method": {"name": "HSE06 supercell at one k-point, with the atoms relaxed from where r²SCAN left them after a search in PBEsol, and corrected for its size, with r²SCAN's changes of energy in a larger supercell of 192 atoms", "program": "VASP 6.6.1, with our DFT code for the band gap and the permittivities, and pydefect 0.10.1 for the correction", "known_error": "This sort of defect wasn't checked systematically, but donors' levels deeper than 0.1 eV were 0.3 eV from measured ones on average, and anion vacancies' 0.5 eV; those tests had no larger supercell and no relaxation in the hybrid."}, "notes": ["Charges from +1 to −1 were calculated, in a supercell of 96 atoms whose images lie 10.5 Å apart. There, at one mean-value k-point, away from Γ, VASP relaxed 40 defect structures with PBEsol, and then, with r²SCAN, the best at each charge that the defect held. A relaxation stops, often at its first step in the second functional, once it is predicted to gain under 4 meV more in the first or 8 meV in the second, and that gain is counted. One that runs out of steps may have up to 50 meV left. The size correction (after Kumagai and Oba) uses a static permittivity of 18 to 30 by axis.", "Only its likeliest places were calculated, so a lower one may have been missed. Only the nearest neighbours are listed, so longer bonds may be left out.", "The remaining notes are on the crystal's structure and ground state.", "In a wide-gap oxide of Ti, V, Nb, Ta, Mo or W, the gap in r²SCAN is typically 0 to 15% below the measured edge of absorption, by our tests."], "caution": "Some of these results are doubtful; see the notes after them.", "values": {"host_band_gap_eV": 4.67, "stable_charges": [1, 0, -1], "transition_levels": [{"charges": "+1/0", "above_valence_band_eV": 3.47, "below_conduction_band_eV": 1.2}, {"charges": "0/-1", "above_valence_band_eV": 4.6, "below_conduction_band_eV": 0.06}], "capture_of_a_carrier": {"charge_before": 0, "captures": "hole", "zero_phonon_line_eV": 3.47, "relaxation_energy_eV": 1.12, "mean_phonon_energy_meV": null, "huang_rhys_factor": null, "classical_barrier_to_nonradiative_capture_eV": null, "emission_peak_if_radiative_eV": 2.35, "emission_width_at_300_K_eV": 0.7}}, "structure": {"cell": {"a": 5.044, "b": 5.26, "c": 10.203, "alpha": 90.66, "beta": 90.83, "gamma": 99.17}, "sites": [["Hf", "2i", 0.2154, 0.2859, 0.4804], ["Hf", "2i", 0.2183, 0.2916, 0.9786], ["Hf", "2i", 0.2201, 0.794, 0.7704], ["Ti", "2i", 0.2484, 0.7938, 0.2731], ["O", "2i", 0.0391, 0.0346, 0.6243], ["O", "2i", 0.0505, 0.0217, 0.1219], ["O", "2i", 0.0613, 0.533, 0.6248], ["O", "2i", 0.0633, 0.5293, 0.1342], ["O", "2i", 0.4273, 0.6471, 0.407], ["O", "2i", 0.426, 0.6567, 0.9168], ["O", "2i", 0.4337, 0.137, 0.3383], ["O", "2i", 0.4449, 0.16, 0.8323]], "relaxed_in": "r²SCAN", "starting_structure": "an ordered model of a disordered alloy, made by putting other elements into a structure from the Materials Project or the Crystallography Open Database and relaxing it with the learned potential PET-OMat"}, "ground_state": {"method": "r²SCAN", "program": "our DFT code", "energy_above_hull_meV_per_atom": 27, "magnetic_order": "none"}, "notes_on_the_results": {"notes": ["VASP then relaxed the perfect cell and three of the defect's structures in HSE06, on the same lattice. The perfect cell's atoms moved by up to 0.02 Å, which gained 0.06 eV, and the defect's structures were given the same moves beforehand. The valence-band top is the perfect cell's highest level, moved by r²SCAN's step from its k-point to the true top. The gap of 4.67 eV is HSE06's by our DFT code on r²SCAN's structure, plus the 0.08 eV by which relaxing widened it at the cell's k-point. These values leave out spin–orbit coupling, which hardly changes the ground state's gap.", "With r²SCAN, VASP also relaxed the states that are stable or nearly so in a larger supercell, of 192 atoms whose images lie 13.4 Å apart, and corrected them likewise. That changed their energies by 0.00 eV at +1, 0.00 eV at 0 and +0.02 eV at −1. HSE06 wasn't run in that cell, and its energies at those charges are given the same changes.", "As the Fermi level rises through the gap, the defect's charge goes from +1 to 0, then −1. (+1/0) lies 3.47 eV above the valence-band top and 1.20 eV below the conduction-band bottom. (0/−1) lies 4.60 eV above the valence-band top and 0.06 eV below the conduction-band bottom.", "Counting from the valence-band top, the study from r²SCAN's energies, in HSE06's gap of 4.59 eV on r²SCAN's structure, has (+1/0) at 3.78 eV; (0/−1) at 3.99 eV.", "At a charge of +1, it has 1 O at 0.97 Å. At a charge of 0, with one unpaired electron and 97% of the atoms' spin on one Ti, it has 1 O at 0.97 Å. At a charge of −1, it has 1 Ti at 1.75 Å, 2 O at 2.03 to 2.07 Å and 1 Hf at 2.20 Å.", "The defect's own relaxation in HSE06 gained 0.01 eV at +1, 0.05 eV at 0 and 0.03 eV at −1.", "From H₂ gas at 1000 K and 1 bar, whatever else that would form, H⁺ costs −2.09 eV with the Fermi level at the valence-band top.", "At a charge of 0 the defect can capture a hole from the valence-band top, which frees 3.47 eV. The atoms then rearrange, by 6.5 amu^½ Å in mass-weighted distance, and give 1.12 eV to phonons, so the emission peaks at 2.35 eV. Of that relaxation, 0.26 eV is the correction for the cell's size, mostly for the ions' polarisation beyond it. The motion and its forces are only those within the cell. An atom moves by 1.5 Å or more, so that distance is too long if a like site lies nearer. By the forces that set off that motion, the phonons' mean energy is 69 meV, and so the Huang–Rhys factor is 16. That makes the band 0.65 eV wide at half its height in the cold, and 0.70 eV at 300 K. The two states' parabolas cross 1.2 eV up, which is the classical barrier to capture without light. Any error in HSE06's gap passes into these energies. One pair of parabolas doesn't describe so long a move, so the phonons' energy, the Huang–Rhys factor and the barrier can't be trusted. In our one test, HSE06 put the emission of C in GaN 0.6 eV too low.", "The level (0/−1) lies so near the conduction-band bottom that the charge −1 may not be stable. In the study in r²SCAN, the last electron at a charge of −1 is bound hardly more deeply, if at all, than one that traps itself in the perfect crystal, which gains 0.73 eV with its self-interaction avoided. So it may belong or pass to the host, and that charge may not be stable. In such a compound of Ti, HSE06's gap may be too wide as well as too narrow, and the levels' depths err with it."]}, "run_times": {"this_property": ["Our DFT code, r²SCAN single point (24 atoms, 40 k-points): 21 s on 4 vCPUs (Intel Xeon 6975P-C).", "Our DFT code, HSE06 single point with band energies (24 atoms, 18 k-points, bands at 7 k-points): 2.8 min on 16 vCPUs (AMD EPYC).", "Our DFT code, r²SCAN single point with band energies (24 atoms, 72 k-points, bands at 4 k-points): 32 s on 4 vCPUs (Intel Xeon 6975P-C).", "Our DFT code, r²SCAN DFPT Γ-point phonons, permittivity and Born charges with their ground state (24 atoms, 40 k-points, further k-points of its own for the field's response): 3.3 min on 16 vCPUs (Intel Xeon).", "pydefect, finite-size charge corrections, 45 runs: 2 to 3 s each on 4 vCPUs, summing to 98 s.", "Its runs, timed or not, include those on the perfect crystal, and the semilocal search for the defect's structures."]}}